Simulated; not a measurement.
{"formula": "GeSb2Te4", "space_group": "R3m", "property": "point defect", "of": {"defect": "interstitial Ge"}, "method": {"name": "r²SCAN+rVV10 supercell at one k-point, searched from several starting structures in PBEsol, corrected for its size, and set against HSE06's band edges", "program": "VASP 6.6.1, with our DFT code for the band edges and the permittivity, and pydefect 0.10.1 for the correction", "known_error": "This sort of defect wasn't checked systematically, but donors' levels deeper than 0.1 eV were 0.4 eV from measured ones on average, and anion vacancies' 0.6 eV; formation energies were 0.5 eV off for Schottky and Frenkel pairs, nearly all in halides, and a like calculation of neutral oxygen vacancies was 0.8 eV off."}, "notes": ["The remaining notes are on the crystal's structure and ground state.", "Without spin–orbit coupling, a narrow gap in r²SCAN+rVV10 of a compound of Sb, Te, Hg or Tl can be too wide as well as too narrow.", "With spin–orbit coupling a gap in r²SCAN+rVV10 is usually too narrow, so it needn't be nearer the real one than the gap without."], "caution": "Some of these results are doubtful; see the notes after them.", "structure": {"cell": {"a": 4.223, "c": 42.779}, "sites": [["Ge", "3a", 0, 0, 0], ["Sb", "3a", 0, 0, 0.2422], ["Sb", "3a", 0, 0, 0.4816], ["Te", "3a", 0, 0, 0.1081], ["Te", "3a", 0, 0, 0.3663], ["Te", "3a", 0, 0, 0.6164], ["Te", "3a", 0, 0, 0.8624]], "relaxed_in": "r²SCAN+rVV10", "starting_structure": "a calculated one from the Materials Project"}, "values": {"host_band_gap_eV": 0.4, "stable_charges": [2, 0], "further_charges_may_be_stable": true, "transition_levels": [{"charges": "+2/0", "above_valence_band_eV": 0.31, "below_conduction_band_eV": 0.09}], "formation_energy_with_fermi_level_at_valence_band_top_eV": {"+4": 1.27, "+3": 1.03, "+2": 0.77, "0": 1.39}, "formation_energy_with_fermi_level_in_mid_gap_eV": 1.17, "growth_for_these_energies": {"favours_the_defect": "most", "chemical_potentials_from_elements_at_0_K_eV": {"Ge": 0.0}, "in_equilibrium_with": ["the phases into which the crystal would decompose, in its place", "elemental Ge"]}}, "ground_state": {"method": "r²SCAN+rVV10", "program": "our DFT code", "energy_above_hull_meV_per_atom": 17, "magnetic_order": "none"}, "notes_on_the_results": {"notes": ["Charges from +4 to 0 were calculated, in a supercell of 49 atoms whose images lie 11.2 Å apart. There, at one mean-value k-point, away from Γ, VASP relaxed 18 defect structures with PBEsol, and then, with r²SCAN+rVV10, the best at each charge that the defect held. A relaxation stops, often at its first step in the second functional, once it is predicted to gain under 4 meV more in the first or 8 meV in the second, and that gain is counted. One that runs out of steps may have up to 50 meV left. The size correction (after Kumagai and Oba) uses a static permittivity of 23 to 141 by axis, from our DFT code's perturbation theory with r²SCAN. That functional gives this crystal a direct gap of only 0.33 eV, so the permittivity is a rough one, from a coarse k-mesh that avoids the points of high symmetry.", "Aligned by the mean electrostatic potential, HSE06's valence-band top lies 0.06 eV below r²SCAN+rVV10's, and its conduction-band bottom 0.08 eV above r²SCAN+rVV10's, whose gap is 0.26 eV with the supercell's settings. Spin–orbit coupling is left out, and may narrow that gap by up to a few tenths of an eV. Unless it is said below, a deep level stays put while those edges move, so its depth changes by that edge's shift.", "The level (+2/0) takes more than one electron at once, but there the charge +1 lies 0.09 eV higher by a hydrogen-like estimate, so near that a negative U isn't shown.", "At a charge of +2, it has 6 Te at 2.89 to 2.97 Å. At a charge of 0, it has 4 Te at 2.72 to 3.25 Å and 1 Sb at 2.81 Å, and one Te atom has moved 1.2 Å off its site.", "These energies put the crystal 17 meV per atom above its competing phases of other formulas, which is within the functional's error, so it is taken as level with them, which narrows the chemical potentials' range or fixes them.", "No run was made at a negative charge, since the search stops where PBEsol shows no level of the defect's own for more electrons, so such a state isn't ruled out.", "At a charge of +4 and +3, where it isn't stable, the last carriers may be the band's own, which only so small a cell holds near the defect. Only its likeliest places were calculated, so a lower one may have been missed. Only the nearest neighbours are listed, so longer bonds may be left out.", "The remaining notes are on the crystal's structure and ground state.", "The crystal's relaxation moved far from the starting structure.", "Another structure of this formula, one from Alexandria in space group R-3m, lies 9 meV per atom below the crystal."]}, "run_times": {"this_property": ["Our DFT code, r²SCAN single point, 2 runs (7 atoms): 5 s (49 k-points) and 11 s (196 k-points) on 4 vCPUs (AMD EPYC).", "Our DFT code, r²SCAN single point with band energies, 7 runs (7 atoms): from 9 s (100 k-points, bands at 4 k-points) to 18 s (121 k-points, bands at 88 k-points) on 4 vCPUs (AMD EPYC), summing to 84 s.", "Our DFT code, HSE06 single point with band energies, 2 runs (7 atoms, 100 k-points): 30 min (bands at 3 k-points) and 34 min (bands at 5 k-points) on 16 vCPUs (AMD EPYC).", "Our DFT code, r²SCAN DFPT permittivity and Born charges with their ground state (7 atoms, 49 k-points): 7.0 min on 4 vCPUs (AMD EPYC).", "Our DFT code, r²SCAN DFPT Γ-point phonons with their ground state (7 atoms, 49 k-points): 7.3 min on 16 vCPUs (AMD EPYC).", "pydefect, finite-size charge corrections, 17 runs: 2 to 3 s each on 4 vCPUs, summing to 44 s.", "Its runs, timed or not, include those on the perfect crystal, and any on an element, but not those behind its hull of competing phases."]}}